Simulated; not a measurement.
{"formula": "La3Zn3Ge2SbO14", "space_group": "P321", "property": "surface energy and band edges", "of": {"face": "(0 1 -1 1)", "terminations": ["O, with Zn at 0.50 Å beneath it as cut", "La, with 2 O at 0.11 Å beneath it as cut"]}, "method": {"name": "r²SCAN on a slab, with HSE06 for the band edges that are marked so", "program": "dft", "known_error": "In our tests on ten faces, ionisation energies were on average 0.4 eV off in HSE06 and 0.8 in r²SCAN, and up to 1.1 and 1.7 too low (MgO), and seven faces' affinities 0.3 and 0.4 eV off on average, and up to 0.9 and 1.2; the surface energy is untested."}, "notes": ["The band edges are the crystal's own, and leave out the face's states in the gap, which either side may hold.", "The cut breaks 12.1 La–O (2.38 to 2.93 Å), 2.7 Zn–O (1.91 Å), 1.3 Ge–O (1.76 Å) and 1.3 Sb–O (1.99 Å) bonds per nm², for the two new faces together.", "The slab's two sides differ, so its energy and stress are their means, and any pair of numbers is in the order of the terminations.", "The slab is bare and stoichiometric. A learned potential (PET-OMat) chose its cut and starting positions, from which r²SCAN relaxed it, with its middle held. A reconstruction may have been missed.", "The values leave out spin–orbit coupling.", "The remaining notes are on the crystal's structure and ground state.", "The gap in r²SCAN is typically 20 to 30% too narrow, by our tests."], "values": {"mean_surface_energy_J_per_m2": 1.26, "ionisation_energy_eV": [7.01, 5.15], "electron_affinity_eV": [3.46, 1.6], "ionisation_energy_hse06_eV": [7.89, 5.98], "electron_affinity_hse06_eV": [3.13, 1.22], "empty_surface_states_below_conduction_bottom_eV": 0.15, "mean_tensile_surface_stress_averaged_over_directions_N_per_m": 0.8, "outer_atoms_move_out_from_slab_middle_A": [{"O": 0.31}, {"La": -0.25}]}, "structure": {"cell": {"a": 8.328, "c": 5.238}, "sites": [["La", "3e", 0.4213, 0, 0], ["Zn", "3f", 0.7633, 0, 0.5], ["Ge", "2d", "1/3", "2/3", 0.5502], ["Sb", "1a", 0, 0, 0], ["O", "2d", "1/3", "2/3", 0.2169], ["O", "6g", 0.0837, 0.2238, 0.2192], ["O", "6g", 0.1516, 0.6811, 0.6994]], "relaxed_in": "r²SCAN", "starting_structure": "a measured one from the Crystallography Open Database", "slab": {"atoms": 115, "thickness_A": 21.2, "surface_cell": {"a": 8.33, "b": 9.84, "gamma": 115.0}}}, "ground_state": {"method": "r²SCAN", "program": "dft", "energy_above_hull_meV_per_atom": 3, "magnetic_order": "none"}, "notes_on_the_results": {"notes": ["Relaxing forms new Zn–O bonds of 2.04 Å in place of severed ones.", "The remaining notes are on the crystal's structure and ground state.", "The crystal's relaxation began in space group C2 with 23 atoms in the primitive cell, and ended within 0.03 Å of the higher symmetry of space group P321."]}, "run_times": {"this_property": ["The learned potential PET-OMat, first guess at the structure, which DFT may not use (23 atoms): 10 s on 4 vCPUs (Intel Xeon).", "The learned potential PET-OMat, screening and relaxations of candidate slabs, 5 runs (at most 128 atoms): from 1.9 min (1 face) to 9.6 min (13 faces) on 16 vCPUs, summing to 21 min.", "r²SCAN relaxation in a fixed cell, 4 runs (cell with vacuum): from 38 s (46 atoms, 8 k-points, 7 steps) to 1.9 min (115 atoms, 4 k-points, 9 steps) on 16 vCPUs (AMD EPYC), summing to 4.3 min.", "r²SCAN single point, 20 runs: from 15 s (46 atoms, 6 k-points, cell with vacuum) to 13 min (138 atoms, 35 k-points, cell with vacuum) on 16 vCPUs, summing to 64 min.", "r²SCAN single point, 5 runs (23 atoms): from 25 s (54 k-points) to 47 s (72 k-points) on 4 vCPUs (AMD EPYC), summing to 3.1 min.", "r²SCAN single point with band energies, 2 runs (cell with vacuum): 96 s (69 atoms, 12 k-points, bands at 29 k-points) and 5.1 min (115 atoms, 9 k-points, bands at 17 k-points) on 16 vCPUs (AMD EPYC).", "r²SCAN single point with band energies, 2 runs (23 atoms, bands at 1 k-point): 18 s (32 k-points) and 20 s (30 k-points) on 4 vCPUs (AMD EPYC).", "HSE06 single point with band energies (23 atoms, 32 k-points, bands at 3 k-points): 63 s on 16 vCPUs (AMD EPYC).", "HSE06 single point, 2 runs (cell with vacuum): 74 s (46 atoms, 6 k-points) and 1.8 min (69 atoms, 4 k-points) on 16 vCPUs (AMD EPYC).", "Together these used 27 vCPU-hours.", "These runs were for 7 cuts of its faces together."]}}